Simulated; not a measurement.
{"formula": "Sr3Si2As4", "space_group": "C2/c", "property": "self-trapping of a carrier as a small polaron", "of": {"carrier": "hole"}, "method": {"name": "r²SCAN+rVV10 supercell at one k-point, searched from several distortions in PBEsol, with the carrier's self-interaction avoided by taking its energy from an orbital of the distorted, neutral cell and its forces from a run with a twentieth of it", "program": "VASP 6.6.1, with our DFT code for the permittivities", "known_error": "In 34 cases in oxides and halides, of which only three were free holes, it agreed with measurement on whether a carrier traps itself."}, "notes": ["A starting distortion around a single atom was calculated for As, and for no other element.", "Only a few of the crystal's bonds and sites were distorted, so a trap elsewhere isn't ruled out.", "The remaining notes are on the crystal's structure and ground state.", "The gap in r²SCAN+rVV10 is typically 20 to 30% too narrow, by our tests."], "structure": {"cell": {"a": 9.197, "b": 16.824, "c": 7.373, "beta": 122.49}, "sites": [["Sr", "4e", 0, 0.0582, 0.25], ["Sr", "4e", 0, 0.5655, 0.25], ["Sr", "4e", 0, 0.8136, 0.25], ["Si", "8f", 0.1514, 0.3209, 0.3441], ["As", "8f", 0.245, 0.4334, 0.2523], ["As", "8f", 0.2467, 0.1968, 0.2816]], "relaxed_in": "r²SCAN+rVV10", "starting_structure": "a measured one from the Crystallography Open Database"}, "values": {"trapping_energy_eV": 0.0}, "ground_state": {"method": "r²SCAN+rVV10", "program": "our DFT code", "energy_above_hull_meV_per_atom": 0, "magnetic_order": "none"}, "notes_on_the_results": {"notes": ["The supercell has 54 atoms, and its images lie 10.5 Å apart. In that cell, at one mean-value k-point, away from Γ, VASP relaxed four starting distortions with PBEsol, in which none bound the hole, and then the likeliest of them with r²SCAN+rVV10. In r²SCAN+rVV10, at that k-point, the undistorted cell's highest filled orbital is 85% on As and 11% on Sr, counting only what lies within spheres about the atoms.", "No self-trapped hole was found. From the likeliest starting structure it spread too far to count as localised in both functionals, even when the forces that it exerts on the atoms were artificially increased. So the trapping energy is given as 0. A large polaron, wider than the cell, isn't ruled out."]}, "run_times": {"this_property": ["Our DFT code, r²SCAN single point (18 atoms, 3×3×3 k-mesh): 10 s on 4 vCPUs (AMD EPYC).", "Our DFT code, r²SCAN single point (18 atoms, 90 k-points): 10 s on 16 vCPUs (AMD EPYC).", "Our DFT code, r²SCAN single point with band energies (18 atoms, 3×3×3 k-mesh, bands at 66 k-points): 15 s on 16 vCPUs (AMD EPYC).", "Our DFT code, r²SCAN single point with band energies (18 atoms, 3×3×3 k-mesh, bands at 5 k-points): 11 s on 4 vCPUs (AMD EPYC).", "Our DFT code, r²SCAN DFPT Γ-point phonons, permittivity and Born charges with their ground state (18 atoms, 48 k-points, further k-points of its own for the field's response): 3.0 min on 16 vCPUs (AMD EPYC).", "pydefect, finite-size charge corrections: 3 s on 4 vCPUs (AMD EPYC)."]}}